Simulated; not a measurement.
{"material": "amorphous SiO₂/largely crystalline HfO₂ with an oxide layer of Sn, at 10.9×10¹⁴ cations/cm²", "family": "thinner and thicker dipole layers between amorphous silica and largely crystalline hafnia", "design": {"dopant": "Sn", "codopant": null, "share": 50, "cations": 12}, "added_cations_1e14_per_cm2": {"Sn": 10.88}, "method": "Learned potentials made this structure. NEP89 quenched the two films, and PET-MAD relaxed them, and then, with every mass set to 25 u, melted the middle of the stack at 5000 K, held it at 3200 K for 4.5 ps, cooled it to 1400 K in 9 ps and then to 100 K, and relaxed it. r²SCAN at 500 eV (PAW, Γ point, dipole correction) then relaxed it for up to 12 steps, towards 0.12 eV/Å. Atoms tagged 0 stayed where the potentials put them, and those tagged 2 moved as one body. The undoped stacks' and crystalline oxides' values were calculated beforehand in the DFT code, with the same PAW files. A threshold shift is the vacuum step of a blank, which is the same stack with a layer of HfO₂, less this stack's. The blank's layer has as many cations as this one. What HSE06 adds to the blank is taken from a blank with eight. No cell was tested for whether bonds still join the silica to the hafnia.", "check_against_measurements": "At this dose the method failed its check. With La, Al and Y, mean shifts from the blank were 0.37 V off, where predicting no shift gives 0.29, though the three came out in the measured order. From the stack with no layer, which wasn't the check's zero, they were 0.20 V off. The measured values were interpolated or scaled from other doses, and the other elements and quantities are unchecked at this one. No measured shift was compared for Sn.", "limits": "There is no silicon channel, gate metal or fixed charge, and the layer was put at the interface by hand. The potentials have no explicit long-range electrostatics. PET-MAD's energies favour large dipoles more than r²SCAN's do, so it probably exaggerates differences between layers. The slab's free faces can set its gap. The melt's height is fixed by an assumed volume for each oxide, which the added thickness mostly repeats.", "note": "This is one small glass. Its step scatters from glass to glass by 0.6 to 1.2 V, depending on the layer, so only the mean of many is a prediction. A state's shares are as the DFT code divides it among the atoms, and another division would give other shares.", "zero_of_the_shifts": "The blank only adds HfO₂ to HfO₂, which should shift nothing, yet its vacuum step lies 0.41 ± 0.05 V from that of the stack with no layer, for an unknown cause. So the zero of these shifts is unsure by about that much, and those from the blank were mostly more negative than the measured ones.", "threshold_shift_of_all_cells_V": {"mean": 0.073, "standard_error": 0.07, "cells": 122, "mean_from_the_stack_with_no_layer": 0.473}, "r2SCAN": {"vacuum_step_hafnia_less_silica_eV": -1.395, "slab_gap_eV": 1.907, "highest_filled_state_shares": {"O": 0.95, "Si": 0.0, "Hf": 0.05, "Sn": 0.0}, "lowest_empty_state_shares": {"O": 0.59, "Si": 0.02, "Hf": 0.02, "Sn": 0.37}, "threshold_shift_V": -0.409, "largest_force_left_eV_per_angstrom": 0.456, "dopants": {"Sn": {"effective_coordination_number": 5.42, "oxygen_bond_angstrom": 2.063, "share_of_its_oxygens_on_Si": 0.29, "share_of_its_oxygens_on_Hf": 0.55}}, "Si_O_Si_bridges": 42, "oxygens_on_one_Si": 12, "O_O_bonds": 0}, "structure_from_the_learned_potentials": {"cell_angstrom": [10.5, 10.5, 30.0], "elements": "O O Si O O O O Si O O O Si O O O Si O Si Si O O O O O O O Si O Si Si O O O Si O O Si O Si O Si O O O O Si O O Si O Si O O O O Si O O Si O O Si Si O O Si Si O Si Si O O O O Hf O O O O O O O O O Hf Hf O Hf Hf O O Hf O Hf O O O Hf O Hf Hf O O O O O O Hf Hf O O O Hf Hf O O Hf O Hf O O Hf O O O Hf O O O O Hf Hf O Hf O O O Hf O O O O Hf Hf Sn O O O O O O Sn O O Sn Sn O Sn O O Sn O O Sn O O O O Sn O O Sn O Sn Sn O O O Sn O", "tags": "100010011000011001001011001001101010111110011001111100111000010011110011221211122212221211122112112121212221221112121211222212211112221121112121111111111111111111111111111111111111", "positions_angstrom": [[6.29, 9.181, 9.662], [10.329, 9.98, 5.246], [3.38, 1.358, 5.949], [6.757, 5.049, 8.143], [2.164, 7.408, 16.89], [6.169, 8.656, 5.446], [4.841, 9.188, 7.628], [2.176, 9.808, 10.783], [8.849, 5.223, 15.345], [3.032, 5.545, 5.021], [8.821, 7.913, 5.322], [7.364, 7.682, 5.989], [7.902, 3.769, 6.174], [10.409, 7.145, 10.599], [2.978, 2.392, 10.084], [0.332, 0.782, 6.065], [10.494, 8.426, 7.355], [4.096, 2.146, 8.952], [10.331, 9.633, 8.444], [9.469, 2.91, 8.17], [2.541, 6.734, 10.576], [4.723, 3.605, 8.77], [4.861, 6.002, 9.732], [5.114, 0.927, 9.34], [10.488, 4.592, 6.466], [1.016, 7.548, 5.056], [9.975, 3.702, 9.51], [3.54, 8.05, 5.684], [9.413, 3.357, 6.61], [4.052, 6.424, 11.063], [7.919, 9.829, 15.497], [0.295, 0.471, 7.668], [9.851, 2.748, 10.868], [10.304, 8.426, 5.724], [4.98, 7.4, 11.973], [1.853, 0.997, 5.629], [1.263, 7.171, 11.484], [7.889, 7.288, 10.106], [3.137, 2.167, 11.698], [4.629, 9.296, 15.578], [9.175, 2.323, 12.348], [9.912, 2.078, 5.742], [6.963, 6.157, 5.686], [6.391, 4.091, 10.692], [0.871, 4.43, 8.947], [3.625, 4.202, 5.787], [1.872, 6.428, 7.187], [1.688, 8.697, 11.903], [7.607, 8.477, 9.07], [3.551, 9.412, 9.959], [5.737, 4.696, 9.354], [0.941, 9.737, 9.69], [3.558, 1.579, 7.556], [3.666, 2.724, 5.098], [4.756, 2.451, 12.086], [4.903, 9.816, 9.143], [2.574, 0.594, 11.738], [4.324, 0.111, 5.482], [2.386, 6.914, 5.703], [5.187, 4.408, 6.155], [7.48, 7.823, 7.589], [9.013, 6.316, 10.693], [4.714, 9.126, 6.027], [2.556, 3.998, 7.011], [9.045, 4.983, 9.804], [6.154, 3.374, 12.147], [3.143, 2.997, 15.907], [2.121, 3.081, 12.562], [6.7, 4.818, 6.532], [1.29, 4.928, 7.423], [7.538, 2.481, 12.333], [8.831, 9.562, 9.03], [6.468, 5.665, 24.914], [1.218, 8.419, 23.154], [10.032, 3.107, 19.544], [1.21, 5.691, 22.963], [6.672, 6.695, 20.051], [4.498, 1.952, 18.906], [8.237, 4.304, 19.188], [4.722, 8.42, 23.142], [4.72, 0.445, 22.957], [6.468, 0.414, 24.91], [6.482, 4.559, 21.398], [2.966, 5.666, 24.908], [9.971, 9.538, 23.452], [8.216, 1.702, 24.547], [6.487, 1.704, 20.578], [8.217, 6.95, 24.544], [1.203, 0.309, 20.776], [9.985, 3.939, 17.31], [4.952, 4.422, 19.264], [4.718, 1.703, 24.541], [4.717, 3.169, 23.152], [4.56, 0.651, 20.83], [6.358, 9.701, 21.222], [9.968, 8.103, 24.979], [0.922, 1.319, 18.849], [8.284, 0.521, 20.815], [6.466, 8.106, 24.966], [4.858, 5.759, 20.906], [4.718, 6.955, 24.536], [1.597, 2.331, 15.981], [6.466, 2.856, 24.976], [9.721, 1.282, 15.953], [1.214, 3.166, 23.151], [9.965, 5.661, 24.914], [8.224, 8.415, 23.154], [3.089, 8.148, 18.789], [9.963, 4.285, 23.444], [9.964, 2.854, 24.972], [9.344, 7.12, 20.468], [4.095, 1.73, 16.001], [8.379, 5.437, 17.321], [2.964, 4.287, 23.444], [9.946, 9.74, 21.23], [2.971, 8.105, 24.965], [4.757, 5.543, 17.433], [9.971, 0.413, 24.923], [8.268, 5.581, 20.903], [2.8, 1.802, 20.814], [2.965, 2.855, 24.971], [2.971, 9.538, 23.44], [8.223, 0.44, 22.966], [4.719, 5.69, 22.959], [1.161, 9.935, 15.186], [1.216, 1.702, 24.543], [2.972, 0.414, 24.908], [2.978, 9.894, 21.35], [1.295, 4.054, 19.055], [3.256, 4.546, 21.246], [6.521, 2.9, 18.886], [6.468, 4.287, 23.446], [8.214, 3.162, 23.152], [1.215, 6.952, 24.543], [9.81, 4.292, 21.205], [4.519, 9.874, 19.186], [8.215, 5.69, 22.962], [1.335, 5.493, 17.452], [2.797, 9.966, 17.301], [3.157, 6.96, 14.145], [1.213, 0.444, 22.962], [2.925, 6.077, 18.715], [6.474, 9.538, 23.441], [6.174, 8.527, 19.487], [9.92, 8.363, 19.125], [4.3, 7.63, 20.382], [8.118, 9.512, 19.321], [7.679, 7.26, 17.134], [4.99, 7.522, 17.912], [6.189, 4.521, 13.315], [3.832, 5.227, 12.217], [1.037, 0.516, 17.001], [0.948, 6.102, 12.678], [9.521, 0.778, 12.827], [6.338, 8.198, 15.97], [5.186, 6.234, 13.612], [1.326, 8.939, 19.503], [2.73, 8.528, 15.333], [9.837, 3.292, 13.505], [8.612, 5.858, 12.186], [8.155, 0.276, 17.329], [1.13, 4.919, 15.378], [9.968, 9.714, 17.543], [2.258, 4.877, 13.502], [10.009, 1.692, 20.975], [5.226, 6.349, 15.655], [6.526, 4.523, 17.327], [6.529, 1.581, 17.33], [9.656, 10.117, 14.423], [9.868, 8.206, 13.956], [8.494, 1.682, 18.899], [3.1, 3.402, 19.602], [6.381, 9.596, 17.532], [8.743, 6.621, 13.933], [4.717, 0.4, 17.298], [6.909, 7.431, 14.136], [10.196, 6.55, 17.973], [3.226, 4.051, 17.211], [10.262, 3.36, 15.404], [3.572, 3.963, 14.704]]}, "structure_after_r2SCAN": {"cell_angstrom": [10.5, 10.5, 30.0], "elements": "O O Si O O O O Si O O O Si O O O Si O Si Si O O O O O O O Si O Si Si O O O Si O O Si O Si O Si O O O O Si O O Si O Si O O O O Si O O Si O O Si Si O O Si Si O Si Si O O O O Hf O O O O O O O O O Hf Hf O Hf Hf O O Hf O Hf O O O Hf O Hf Hf O O O O O O Hf Hf O O O Hf Hf O O Hf O Hf O O Hf O O O Hf O O O O Hf Hf O Hf O O O Hf O O O O Hf Hf Sn O O O O O O Sn O O Sn Sn O Sn O O Sn O O Sn O O O O Sn O O Sn O Sn Sn O O O Sn O", "tags": "100010011000011001001011001001101010111110011001111100111000010011110011221211122212221211122112112121212221221112121211222212211112221121112121111111111111111111111111111111111111", "positions_angstrom": [[6.298, 9.195, 9.659], [10.329, 9.98, 5.246], [3.38, 1.358, 5.949], [6.757, 5.049, 8.143], [2.369, 7.184, 16.554], [6.169, 8.656, 5.446], [4.841, 9.188, 7.628], [2.191, 9.795, 10.757], [9.076, 5.157, 15.084], [3.032, 5.545, 5.021], [8.821, 7.913, 5.322], [7.364, 7.682, 5.989], [7.902, 3.769, 6.174], [10.432, 7.132, 10.554], [2.978, 2.395, 10.091], [0.332, 0.782, 6.065], [10.494, 8.426, 7.355], [4.092, 2.149, 8.945], [10.331, 9.633, 8.444], [9.469, 2.91, 8.17], [2.552, 6.711, 10.557], [4.723, 3.605, 8.77], [4.856, 6.026, 9.595], [5.108, 0.931, 9.34], [10.488, 4.592, 6.466], [1.016, 7.548, 5.056], [10.018, 3.73, 9.439], [3.54, 8.05, 5.684], [9.413, 3.357, 6.61], [4.084, 6.419, 10.944], [8.149, 9.64, 15.13], [0.295, 0.471, 7.668], [9.929, 2.776, 10.762], [10.304, 8.426, 5.724], [5.08, 7.374, 11.811], [1.853, 0.997, 5.629], [1.272, 7.155, 11.455], [7.896, 7.302, 10.097], [3.203, 2.12, 11.686], [4.838, 9.145, 15.194], [9.224, 2.217, 12.147], [9.912, 2.078, 5.742], [6.963, 6.157, 5.686], [6.41, 4.104, 10.642], [0.931, 4.427, 8.947], [3.625, 4.202, 5.787], [1.872, 6.428, 7.187], [1.73, 8.671, 11.874], [7.607, 8.489, 9.057], [3.566, 9.398, 9.947], [5.732, 4.7, 9.315], [0.946, 9.725, 9.687], [3.558, 1.579, 7.556], [3.666, 2.724, 5.098], [4.837, 2.333, 11.995], [4.913, 9.822, 9.13], [2.591, 0.573, 11.724], [4.324, 0.111, 5.482], [2.386, 6.914, 5.703], [5.187, 4.408, 6.155], [7.48, 7.823, 7.589], [9.04, 6.289, 10.545], [4.714, 9.126, 6.027], [2.556, 3.998, 7.011], [9.074, 5.026, 9.576], [6.241, 3.226, 12.012], [3.332, 2.796, 15.63], [2.309, 3.047, 12.683], [6.7, 4.818, 6.532], [1.29, 4.928, 7.423], [7.591, 2.292, 12.084], [8.832, 9.571, 9.03], [6.659, 5.347, 24.452], [1.409, 8.101, 22.692], [10.206, 2.853, 19.145], [1.4, 5.373, 22.501], [6.85, 6.365, 19.587], [4.706, 1.644, 18.481], [8.389, 4.04, 18.766], [4.912, 8.102, 22.68], [4.911, 0.127, 22.495], [6.659, 0.096, 24.448], [6.656, 4.236, 20.928], [3.156, 5.348, 24.446], [10.161, 9.22, 22.99], [8.407, 1.384, 24.085], [6.683, 1.434, 20.135], [8.408, 6.632, 24.082], [1.418, 0.055, 20.346], [10.133, 3.723, 16.98], [5.13, 4.149, 18.793], [4.909, 1.385, 24.079], [4.907, 2.851, 22.69], [4.778, 0.339, 20.38], [6.559, 9.41, 20.759], [10.158, 7.785, 24.517], [1.165, 1.152, 18.428], [8.451, 0.262, 20.384], [6.656, 7.788, 24.504], [5.038, 5.452, 20.444], [4.908, 6.637, 24.074], [1.802, 2.119, 15.57], [6.656, 2.538, 24.514], [9.923, 1.09, 15.604], [1.404, 2.848, 22.689], [10.156, 5.343, 24.452], [8.414, 8.097, 22.692], [3.318, 7.901, 18.459], [10.154, 3.967, 22.982], [10.155, 2.536, 24.51], [9.48, 6.858, 20.064], [4.3, 1.54, 15.555], [8.505, 5.281, 16.989], [3.155, 3.969, 22.982], [10.139, 9.434, 20.722], [3.162, 7.787, 24.503], [4.859, 5.261, 16.906], [10.162, 0.095, 24.461], [8.432, 5.299, 20.477], [3.011, 1.507, 20.361], [3.156, 2.537, 24.509], [3.162, 9.22, 22.978], [8.414, 0.122, 22.504], [4.91, 5.372, 22.497], [1.335, 9.762, 14.82], [1.407, 1.384, 24.081], [3.163, 0.096, 24.446], [3.178, 9.587, 20.878], [1.422, 3.875, 18.77], [3.454, 4.214, 20.798], [6.689, 2.682, 18.482], [6.658, 3.969, 22.984], [8.405, 2.844, 22.69], [1.405, 6.634, 24.081], [9.965, 4.009, 20.781], [4.734, 9.579, 18.731], [8.406, 5.372, 22.5], [1.465, 5.314, 17.199], [2.99, 9.774, 16.875], [3.288, 6.849, 13.866], [1.404, 0.126, 22.5], [3.12, 5.827, 18.353], [6.665, 9.22, 22.979], [6.4, 8.197, 19.0], [10.105, 8.173, 18.81], [4.545, 7.359, 19.994], [8.294, 9.277, 18.879], [7.795, 7.12, 16.91], [5.138, 7.236, 17.495], [6.335, 4.301, 13.23], [3.988, 5.144, 12.03], [1.213, 0.292, 16.628], [0.981, 6.029, 12.62], [9.657, 0.671, 12.512], [6.566, 8.044, 15.582], [5.529, 6.099, 13.281], [1.525, 8.722, 19.067], [2.92, 8.396, 15.06], [9.801, 3.17, 13.341], [8.673, 5.653, 11.979], [8.353, 0.058, 16.958], [1.303, 4.742, 15.151], [10.171, 9.514, 17.189], [2.484, 4.94, 13.433], [10.2, 1.4, 20.555], [5.448, 6.29, 15.263], [6.667, 4.348, 16.869], [6.739, 1.388, 16.897], [9.853, 9.986, 14.06], [10.073, 8.125, 13.512], [8.69, 1.43, 18.487], [3.256, 3.11, 19.138], [6.568, 9.41, 17.112], [9.096, 6.472, 13.644], [4.93, 0.199, 16.862], [7.228, 7.282, 13.8], [10.344, 6.378, 17.628], [3.33, 3.632, 17.076], [10.5, 3.132, 15.125], [3.841, 4.09, 14.776]]}, "run_times": ["melt and quench of 2 cells with the learned potential PET-MAD, 64 runs (180 atoms): 2,368 to 6,278 s each on 4 vCPUs (AMD EPYC, Intel Xeon).", "r²SCAN relaxation, 126 runs (180 atoms): 95 to 953 s each on 16 vCPUs (AMD EPYC, Intel Xeon).", "HSE06 single point, 4 runs (180 atoms): 495 to 912 s each on 16 vCPUs (AMD EPYC, Intel Xeon)."]}